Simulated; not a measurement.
{"formula": "Cs2AgMg2F7", "space_group": "I4/mmm", "property": "band gap", "method": {"name": "HSE06, without phonons or spin–orbit coupling, but for the values that name the coupling", "program": "dft"}, "notes": ["The change that spin–orbit coupling makes to the gap is from HSE06 made self-consistent with it.", "Coordinates of k are in the reciprocal axes of the conventional cell."], "values": {"band_gap_eV": 5.5, "gap_type": "indirect", "valence_top_at": "zone-boundary point k = (0.5, 0, 0.5)", "conduction_bottom_at": "Γ", "least_direct_gap_eV": 5.59, "least_direct_gap_at": "Γ", "band_gap_with_spin_orbit_eV": 5.34, "least_direct_gap_with_spin_orbit_eV": 5.41}, "structure": {"cell": {"a": 4.065, "c": 22.686}, "sites": [["Cs", "4e", 0, 0, 0.184], ["Ag", "2a", 0, 0, 0], ["Mg", "4e", 0, 0, 0.4155], ["F", "2b", 0, 0, 0.5], ["F", "4e", 0, 0, 0.3279], ["F", "8g", 0, 0.5, 0.0836]], "relaxed_in": "r²SCAN", "starting_structure": "a calculated one from the Alexandria database"}, "ground_state": {"method": "r²SCAN", "program": "dft", "energy_above_hull_meV_per_atom": 30, "band_gap_eV": 3.96, "magnetic_order": "none"}, "notes_on_the_results": {"on_the_method": {"known_error": "In our tests on ten ionic halides to which it gave 4 to 6 eV, HSE06 was 1.1 to 2.6 eV narrower than the measured band gap."}}, "run_times": {"this_property": ["HSE06 single point with band energies (12 atoms, 25 k-points, bands at 5 k-points): 9 s on 16 vCPUs (Intel Xeon).", "r²SCAN+SOC single point with band energies (12 atoms, 49 k-points, with a search for the band edges over many further k-points): 7 s on 16 vCPUs (Intel Xeon).", "HSE06+SOC single point with band energies (12 atoms, 25 k-points, bands at 2 k-points): 55 s on 16 vCPUs (Intel Xeon).", "Together these used 19 vCPU-minutes."]}}